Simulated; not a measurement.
{"formula": "NaSi3BO8", "space_group": "P-1", "property": "large polarons", "method": {"name": "r²SCAN, by Fröhlich's model and Feynman's solution of it, from the band masses, the Born charges and the vibrations at Γ", "program": "dft", "known_error": "In our tests on six simple semiconductors and halides, the electrons' coupling lay within 20% of the value that follows from measurements in five (listed by Devreese, arXiv:cond-mat/0004497) and was half of it in CuCl (whose measured phonon we took from memory), and holes, edges of d or f bands and compounds of Pb, Bi or Po weren't tested."}, "notes": ["Masses are in electron masses, at the polar phonons' energy from each band edge, and α is the Fröhlich coupling. The model leaves out short-range forces, which can trap a carrier whatever its α.", "Here k is in the reciprocal vectors of the cell that is given.", "The remaining notes are on the crystal's structure and ground state.", "The gap in r²SCAN is typically 20 to 30% too narrow, by our tests."], "caution": "Some of these results are doubtful; see the notes after them.", "structure": {"cell": {"a": 6.818, "b": 7.194, "c": 7.441, "alpha": 115.37, "beta": 100.68, "gamma": 107.03}, "sites": [["Na", "2i", 0.1322, 0.2629, 0.2483], ["Si", "2i", 0.2096, 0.8161, 0.1964], ["Si", "2i", 0.3192, 0.8028, 0.6009], ["Si", "2i", 0.3541, 0.5471, 0.8192], ["B", "2i", 0.2216, 0.173, 0.8523], ["O", "2i", 0.0035, 0.143, 0.8722], ["O", "2i", 0.2035, 0.7085, 0.3491], ["O", "2i", 0.2119, 0.9427, 0.7492], ["O", "2i", 0.2349, 0.6506, 0.982], ["O", "2i", 0.2721, 0.2801, 0.7303], ["O", "2i", 0.2748, 0.571, 0.6101], ["O", "2i", 0.3827, 0.3103, 0.0735], ["O", "2i", 0.4181, 0.0619, 0.3256]], "relaxed_in": "r²SCAN", "starting_structure": "a measured one from the Crystallography Open Database"}, "values": {"electron_frohlich_coupling": 2.37, "electron_polaron_binding_meV": 190, "electron_polaron_mass_m_e": 0.82, "hole_frohlich_coupling": 11.1, "hole_polaron_binding_meV": null, "hole_polaron_mass_m_e": null, "mean_longitudinal_polar_phonon_meV": 78}, "ground_state": {"method": "r²SCAN", "program": "dft", "energy_above_hull_meV_per_atom": 0, "magnetic_order": "none"}, "notes_on_the_results": {"notes": ["ε∞ is 2.46 and ε₀ is 5.75, and 1/ε∞ − 1/ε₀, as a mean over directions, is 0.231. The longitudinal polar modes that screen most lie between 16 and 154 meV. One mean stands for them only roughly.", "Electrons, at Γ: the conductivity mass is 0.51, and α uses ⟨√m⟩² = 0.51. Summed over the polar modes, α is 2.37, and with a mean phonon of 78 meV the length √(ħ/2mω) is 9.8 Å. The polaron is bound by 190 meV, and its mass is 0.82.", "Holes, at the zone-boundary point k = (0.5, −0.5, 0): the conductivity mass is 11, and α uses ⟨√m⟩² = 12. Summed over the polar modes, α is 11.08, and with a mean phonon of 79 meV the length √(ħ/2mω) is 2.0 Å. The polaron is bound by 1250 meV, and its mass is 3000. The polaron's binding and mass count as no value, since so strongly coupled a carrier may well trap itself and hop, which a large polaron's model doesn't describe."]}, "run_times": {"this_property": ["r²SCAN DFPT Γ-point phonons, permittivity and Born charges with their ground state (26 atoms, 36 k-points, further k-points of its own for the field's response): 57 s on 16 vCPUs (AMD EPYC).", "r²SCAN single point with band energies, 2 runs (26 atoms, 36 k-points, bands at 189 k-points): 15 to 17 s each on 16 vCPUs (AMD EPYC).", "Together these used 24 vCPU-minutes."]}}